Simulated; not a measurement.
{"formula": "Ti3O3N2", "space_group": "Cmc2_1", "property": "spontaneous polarisation and its reversal", "method": {"name": "r²SCAN, by the Berry phase along a path from a relaxed non-polar structure, at 0 K", "program": "The DFT code, with our own scripts for that structure, the path, the branch and the barrier", "known_error": "In our tests on 22 ferroelectric phases, the polarisation at 0 K was typically 28% from the one measured at finite temperature and usually too high, by half or more in all five with barriers under 5 meV per atom. At worst it was 6.6 times the measured one in SrBi₂Ta₂O₉ and 3.5 times in Sn₂P₂S₆, or 1.9 and 2.3 times other published values, which we took up only after seeing those misses. No measurement tests the barrier or the field."}, "notes": ["The polarisation by this route is the change from the reference, a non-polar structure halfway to the reversed crystal, on the one branch that the Berry phase follows over 7 points of a path from there to the crystal, which are interpolated and not relaxed. It is the charge that this route carries, and one that moves other atoms, or turns whole molecules, can give another size or the opposite sign.", "The reference was relaxed with its symmetry held, and is given with its own axes, origin and order of sites.", "The reference is the top of the path. Another route could be easier.", "The ideal field comes from the path's steepest slope of the energy against the polarisation, with the whole crystal turning over at once. Real crystals switch at far lower fields, by moving the walls between domains, if they don't break down first.", "Of four far references that were found, DFT was given only the two that a learned potential, PET-OMat, chose after relaxing each itself. No value here is the potential's.", "References were sought only in the crystal's primitive cell. An antipolar order that needs a larger cell wasn't tried, and could lie far lower, even below the crystal.", "Beside a near reference, a far one is taken for the top of the polar well only where a firm path with a low barrier leads to it.", "The remaining notes are on the crystal's structure and ground state.", "The gap in r²SCAN is typically 20 to 30% too narrow, by our tests."], "caution": "Some of these results are doubtful; see the notes after them.", "structure": {"cell": {"a": 3.74, "b": 9.86, "c": 9.971}, "sites": [["Ti", "4a", 0, 0.1339, 0], ["Ti", "4a", 0, 0.1345, 0.3908], ["Ti", "4a", 0, 0.1946, 0.6954], ["O", "4a", 0, 0.0454, 0.8222], ["O", "4a", 0, 0.246, 0.1805], ["O", "4a", 0, 0.3139, 0.5188], ["N", "4a", 0, 0.0463, 0.5585], ["N", "4a", 0, 0.3029, 0.8645]], "relaxed_in": "r²SCAN", "starting_structure": "a calculated one from the Materials Project"}, "values": {"spontaneous_polarisation_μC_per_cm2": null, "switching_barrier_upper_bound_meV_per_atom": 108, "polar_well_depth_upper_bound_meV_per_atom": 108, "ideal_switching_field_upper_bound_MV_per_cm": 36.7, "polarisation_by_this_route_μC_per_cm2": 62.0, "its_components_along_the_axes_μC_per_cm2": {"c": 62.0}, "quanta_between_branches_μC_per_cm2": {"c": 86.9}, "shifts_along_the_polarisation_Å": {"Ti1": 0.01, "Ti2": 0.5, "Ti3": 0.13, "O1": -0.18, "O2": 0.03, "O3": 0.15, "N1": -0.32, "N2": 0.24}, "reference_band_gap_eV": 1.79, "reference_energy_above_the_crystal_meV_per_atom": 108, "reference_structure": {"space_group": "Cmcm", "cell": {"a": 3.75, "b": 9.843, "c": 10.086}, "sites": [["Ti", "4c", 0, 0.1414, 0.25], ["Ti", "8f", 0, 0.1588, 0.5913], ["O", "4c", 0, 0.9504, 0.25], ["O", "8f", 0, 0.2759, 0.0872], ["N", "4a", 0, 0, 0], ["N", "4c", 0, 0.6869, 0.25]]}}, "ground_state": {"method": "r²SCAN", "program": "dft", "energy_above_hull_meV_per_atom": 60, "magnetic_order": "none"}, "notes_on_the_results": {"notes": ["The polarisation is given as this route's and not as the crystal's, since the crystal nearly has a centre of symmetry but for the order of its elements. The route takes ions to other sites, and the crystal's own distortion may give far less.", "The shifts of the crystal's sites run from the reference to the crystal, and are measured from the mean of the O atoms. The largest shift in any direction is 0.56 Å, of N.", "The path has a gap at every point that was calculated.", "The search went on to far references, which take a large shear, or a shift of over 1.2 Å for some atom or 0.56 Å as a root mean square. Their paths' values are printed only for comparison, since a real crystal may well not switch by so long a route.", "A far one, in space group P-1, lies 337 meV per atom above the crystal. Its unrelaxed path's barrier is 472 meV per atom, and it carries 18.6 μC/cm².", "A far one, in space group P2_1/c, lies 91.7 meV per atom above the crystal. Its unrelaxed path's barrier is 647 meV per atom, and it carries 105 μC/cm².", "The remaining notes are on the crystal's structure and ground state.", "Another structure of this formula, one from the Materials Project in space group Cm, lies 49 meV per atom below the crystal."]}, "run_times": {"this_property": ["r²SCAN relaxation (16 atoms, 48 k-points, 8 steps): 32 s on 4 vCPUs (Intel Xeon).", "r²SCAN relaxation, 3 runs (16 atoms): from 6 s (112 k-points, 2 steps) to 17 s (60 k-points, 17 steps) on 16 vCPUs, summing to 38 s.", "r²SCAN single point (16 atoms, 192 k-points): 23 s on 4 vCPUs (Intel Xeon).", "r²SCAN single point, 2 runs (16 atoms): 7 s (216 k-points) and 10 s (234 k-points) on 16 vCPUs.", "r²SCAN single point with band energies, 4 runs (16 atoms): from 4 s (48 k-points, bands at 84 k-points) to 10 s (140 k-points, bands at 374 k-points) on 16 vCPUs (AMD EPYC), summing to 25 s.", "r²SCAN single point with band energies, 3 runs (16 atoms): from 10 s (48 k-points, bands at 8 k-points) to 12 s (60 k-points, bands at 15 k-points) on 4 vCPUs (Intel Xeon), summing to 33 s.", "r²SCAN single point with Berry-phase polarisation, 7 runs (16 atoms, 324 k-points): 28 to 43 s each on 4 vCPUs (Intel Xeon), summing to 4.4 min.", "r²SCAN single point with Berry-phase polarisation, 20 runs (16 atoms, 324 k-points): 12 to 46 s each on 16 vCPUs, summing to 9.4 min.", "The learned potential PET-OMat, screening of polarisation-switching paths (16 atoms, 4 paths): 23 s on 4 vCPUs (Intel Xeon).", "Together these used 3.3 vCPU-hours."]}}